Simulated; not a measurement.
{"step": "CHOH* → CH* + OH*", "face": "Ru(10-11)", "about": "Part of a network of reactions for the thermal atomic layer deposition of Ru on itself. The slab was cut from the crystal at rev-vdW-DF2's lattice (a = 2.711, c = 4.276 Å), and is 6.5 Å thick, with its lowest 50% of atoms held. In rev-vdW-DF2 its surface energy is 10% above that of the lowest face that was tried, (0001). In rev-vdW-DF2's tests of this slab with Cl, CO and an adatom, a finer k-mesh than the energies' moved an energy of adsorption by up to 0.02 eV (1.0%), a wider cell (where the site was the same) by 0.008 eV (0.4%), and more held layers by 0.09 eV (4.8%), where the percentages are of those energies' mean size.", "method": "Plane-wave PAW DFT in our DFT code. rev-vdW-DF2 made the structures and vibrations, from starts that learned potentials proposed, and r²SCAN+rVV10, optB88-vdW and RPBE are single points on those structures. optB88-vdW is close kin to rev-vdW-DF2, so their agreement shows little, and RPBE has no dispersion, so it binds large fragments too weakly. A star marks what is adsorbed. Each fragment is alone in its cell on a clean face, where a film that grows is crowded and rough. Energies are electronic, with no zero-point energy unless they say so. The slab is Ru56, with its lowest 28 atoms held, in a cell of 0.93 nm² by 22.5 Å, with a dipole correction. Its k-mesh is 2×2 shifted for structures and 3×3 for energies, which are extrapolated from a Gaussian smearing of 0.2 eV. Each energy had a search for lower electronic states. rev-vdW-DF2's also tested for a magnet, and the other methods have spin only where it found one. Wavenumbers are with the slab held still, so by the reduced mass the stretch of a bond to one of its atoms is too low, by up to about half where that atom is much the lighter. Reactants and products are each at their lowest found, and apart, from runs that aren't among those timed here. Atoms count as bonded within 1.22 times the sum of their covalent radii plus 0.1 Å, and hollows of different stacking aren't told apart.", "search": "The learned potential PET-MAD began 18 scans and 40 guesses with the bonds half made, and refined the lowest, which it also tried at 24 other places. Another learned potential climbed from 32 copies of the lowest tops. DFT tried 3 of the lowest paths, and a lower one may exist. Moves between sites and conformers are taken to be faster than the step. One calculator jumped between all these structures, which is the likely cause of any warning on its trajectory's energy.", "known_errors": ["Against 15 barriers of small molecules on Ru, Rh, Ir and NiAl, derived from measurements (three are those of functionals that match molecular beams, one of them RPBE), the mean absolute error was 0.41 eV (46% of the mean size) in rev-vdW-DF2, 0.50 (55%) in r²SCAN+rVV10, 0.35 (39%) in optB88-vdW and 0.16 (18%) in RPBE. On average rev-vdW-DF2 put the 7 from the gas 0.56 eV (77%) too low, the 5 splittings on the surface 0.29 eV (31%) too low and the 3 recombinations 0.28 eV (22%) too high. In rev-vdW-DF2, 29 differences between them of over 0.2 eV (0.87 on average) were 58% off, and 86% had the right sign. So rev-vdW-DF2 missed our pass mark (0.2 eV and 25%, with differences under 50% off and 85% right in sign). RPBE met it. Trends between faces are barely tested. No measured case had a halogen, a precursor or a large ligand, or was on Mo or a silicide.", "A random 162 steps were searched again on PET-MAD alone, about three times as hard and from another seed. In rev-vdW-DF2 its top was over 0.1 eV lower (about 14% of a typical barrier) in 24, and that much higher in 11. Only 10 of the lower ones were converged saddles that lead to the products, and those were at most 0.5 eV lower.", "As a test of the program alone, VASP made r²SCAN+rVV10 single points on the same structures for 1099 steps of smaller fragments without spin. Its barriers differed from our DFT code's by a mean 0.004 eV (0.6% of their mean size), and by at most 0.03."], "outcome": "The top is a saddle that was converged on DFT's forces, with a negative curvature along its mode. DFT relaxations from its two sides gave the structures before and after it. Those could stop at 0.05 eV/Å, so either may be a shelf and no true minimum.", "top_above_the_reactants_eV": {"rev-vdW-DF2": 0.27, "r²SCAN+rVV10": 0.26, "optB88-vdW": 0.23, "RPBE": 0.39, "range": "0.16 eV, 56% of their mean size (0.04 eV without RPBE)"}, "reaction_energy_eV": {"rev-vdW-DF2": -1.75, "r²SCAN+rVV10": -1.94, "optB88-vdW": -1.69, "RPBE": -1.56, "range": "0.38 eV, 22% of their mean size (0.25 eV without RPBE)", "signs": "agree"}, "rates": {"about": "By transition-state theory, at kT/h over the highest in free energy of the top and the two sides, with no tunnelling, diffusion or count of equivalent paths. Where two fragments meet, a constant is per site, and is to be multiplied by both coverages. The adsorbate's atoms vibrate harmonically on a rigid slab, with imaginary modes and those under 50 cm⁻¹ raised to that, which understates the entropy of what is loosely bound.", "°C": [200, 300, 400], "forward": {"rev-vdW-DF2_zero_point_change_to_the_top_eV": -0.06, "rev-vdW-DF2_prefactor_over_the_top_at_300_°C_per_s": "6.4e+12", "log10_rate_constant_per_s": {"rev-vdW-DF2": [10.6, 11.0, 11.3], "r²SCAN+rVV10": [10.7, 11.1, 11.4], "optB88-vdW": [11.0, 11.4, 11.6], "RPBE": [9.3, 10.0, 10.4], "range": [1.7, 1.4, 1.2], "range_without_RPBE": [0.4, 0.4, 0.3]}}, "backward": {"rev-vdW-DF2_zero_point_change_to_the_top_eV": 0.01, "rev-vdW-DF2_prefactor_over_the_top_at_300_°C_per_s": "5.8e+12", "log10_rate_constant_per_s": {"rev-vdW-DF2": [-8.8, -5.0, -2.4], "r²SCAN+rVV10": [-10.7, -6.6, -3.7], "optB88-vdW": [-7.8, -4.2, -1.6], "RPBE": [-8.1, -4.5, -1.9], "range": [2.9, 2.4, 2.1], "range_without_RPBE": [2.9, 2.4, 2.1]}}}, "in_rev-vdW-DF2": {"apart": {"CHOH*": "C to 2 Ru; O to 1 Ru", "CH*": "C to 4 Ru", "OH*": "O to 3 Ru"}, "along_the_path": {"before": {"eV_against_the_top_on_the_structures_mesh": -0.13, "parting_C1–O3_Å": 1.5, "bonded": "C to 2 Ru; O to 2 Ru"}, "top": {"eV_against_the_top_on_the_structures_mesh": 0.0, "parting_C1–O3_Å": 1.81, "bonded": "C to 2 Ru; O to 2 Ru"}, "after": {"eV_against_the_top_on_the_structures_mesh": -1.81, "parting_C1–O3_Å": 4.12, "bonded": "C to 4 Ru; O to 2 Ru"}}, "at_the_top": {"bonds_to_the_slab_Å": {"C1–Ru(s)": [1.98, 2.0], "O3–Ru(s)": [2.16, 2.18]}, "own_bonds_Å": {"C1–H2": 1.1, "O3–H4": 0.98}, "bader_charge_e": -0.6, "bader_charges_e": {"C1": -0.24, "H2": 0.07, "O3": -1.0, "H4": 0.56}, "work_function_eV": {"clean": 5.2, "with_it": 4.56}, "d_band_centre_of_the_bonded_atoms_when_clean_eV": -1.38, "largest_move_of_a_slab_atom_Å": 0.11, "wavenumbers_cm-1": "403i 211 270 373 418 490 570 641 756 991 3000 3558", "structure_Å": "C1 0.00 0.00 1.36; H2 0.10 -0.23 2.43; O3 0.00 1.81 1.51; H4 0.13 2.23 2.38; Ru(s) 1.15 -0.44 -0.19; Ru(s) -1.49 -0.48 0.11; Ru(s) 1.18 2.26 -0.26; Ru(s) -1.54 2.28 0.07"}}, "run_times": ["a search for a fragment's poses with the learned potential PET-MAD (60 atoms): 100 s on 16 vCPUs (Intel Xeon).", "a search for a step's saddles with the learned potential PET-MAD (60 atoms): 435 s on 16 vCPUs (AMD EPYC).", "rev-vdW-DF2 search for a saddle and its ends in our DFT code, with the learned potential PET-MAD choosing the steps (60 atoms): 1,058 s on 16 vCPUs (Intel Xeon).", "rev-vdW-DF2 relaxation of a slab in our DFT code (56 atoms): 27 s on 16 vCPUs (AMD EPYC).", "rev-vdW-DF2 single point on a slab in our DFT code, with a search for lower electronic states, 3 runs (56 to 60 atoms): 19 to 674 s each on 16 vCPUs (AMD EPYC, Intel Xeon).", "r²SCAN+rVV10 single point on a slab in our DFT code, with a search for lower electronic states, 2 runs (56 to 60 atoms): 134 to 139 s each on 16 vCPUs (AMD EPYC).", "optB88-vdW single point on a slab in our DFT code, with a search for lower electronic states, 2 runs (56 to 60 atoms): 37 to 45 s each on 16 vCPUs (AMD EPYC).", "RPBE single point on a slab in our DFT code, with a search for lower electronic states, 2 runs (56 to 60 atoms): 38 to 65 s each on 16 vCPUs (Intel Xeon).", "searches for saddles and their ends with a learned potential, and not DFT (60 atoms): 10 s on one shared H100.", "rev-vdW-DF2 force constants of an adsorbate by finite differences in our DFT code (60 atoms): 235 s on 16 vCPUs (AMD EPYC)."]}